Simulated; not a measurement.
{"formula": "BaCaMoF7", "space_group": "P2_1/c", "property": "relaxed structure and formation energy", "method": {"name": "r²SCAN+U (U = 2.7 eV on Mo)", "program": "dft", "known_error": "On oxides and halides with a U in our tests, it missed measured formation enthalpies by 0.03 eV per atom and volumes by 1% on average. Its competing phases and elements may have used any of our builds. Put on one zero, their energies agreed within 0.13 meV per atom in nine of ten, but about one magnetic run in fifty ended in another state."}, "notes": ["The hull is built from a list of measured and predicted phases of these elements, in the same method. Most of those were relaxed by a learned potential and then loosely by DFT, which in a few left the potential's cell as it was.", "The energies of the metals with a U, and of O₂, F₂ and Cl₂, each have a shift that is fitted to measured formation enthalpies.", "In our tests on fluorides of Cr and Co, the method favoured the metal's higher valence by about 0.2 eV per metal atom, which bears on the energy above the hull.", "A label such as F1 counts that element's sites, in the structure's order.", "The formation energy is relative to bcc Ba, fcc Ca, Mo's fitted energy and F₂'s fitted energy.", "Our list of phases has no other structure of this formula, so none was compared.", "The relaxed crystal is itself among the listed phases, one from the Materials Project.", "The gap in r²SCAN+U may be too narrow, but a U on Mo or W can also open a gap in a crystal that is really a metal.", "r²SCAN+U can choose the wrong magnetic order, or give one to a crystal that really has none."], "caution": "Some of these results are doubtful; see the notes after them.", "structure": {"cell": {"a": 5.709, "b": 10.951, "c": 9.654, "beta": 90.92}, "sites": [["Ba", "4e", 0.2264, 0.1512, 0.4772], ["Ca", "4e", 0.198, 0.5724, 0.3594], ["Mo", "4e", 0.3063, 0.6558, 0.704], ["F", "4e", 0.0053, 0.7432, 0.7758], ["F", "4e", 0.086, 0.5177, 0.1476], ["F", "4e", 0.1581, -0.008, 0.102], ["F", "4e", 0.2137, 0.7361, 0.519], ["F", "4e", 0.3869, 0.1067, 0.8908], ["F", "4e", 0.4139, 0.5577, 0.8746], ["F", "4e", 0.4891, 0.6928, 0.275]], "relaxed_in": "r²SCAN+U (U = 2.7 eV on Mo)", "before_relaxation": {"source": "a calculated one from the Materials Project", "space_group": "P2_1/c", "cell": {"a": 5.933, "b": 10.674, "c": 10.259, "beta": 91.35}, "sites": [["Ba", "4e", 0.2315, 0.1638, 0.499], ["Ca", "4e", 0.1975, 0.5932, 0.3201], ["Mo", "4e", 0.3117, 0.6208, 0.6909], ["F", "4e", 0.0198, 0.7082, 0.7673], ["F", "4e", 0.0871, 0.5395, 0.122], ["F", "4e", 0.1526, 0.0436, 0.1247], ["F", "4e", 0.211, 0.7063, 0.5123], ["F", "4e", 0.3815, 0.077, 0.8939], ["F", "4e", 0.4284, 0.5364, 0.8641], ["F", "4e", 0.489, 0.718, 0.2541]]}}, "values": {"formation_energy_eV_per_atom": -3.648, "energy_above_hull_meV_per_atom": 24, "band_gap_eV": 4.95, "gap_is_direct": true, "least_direct_gap_eV": 4.95, "density_g_per_cm3": 4.47, "volume_Å3_per_atom": 15.09, "magnetic_order": "ferromagnetic", "kind_of_order_is_decided_in_this_method": false, "net_moment_μB_per_formula_unit": 3.0, "dimensions_of_bonding": 3, "is_polar": false, "nearest_neighbours_Å": {"Mo–F": 2.05, "Ca–F": 2.21, "Ba–F": 2.59}, "neighbours": {"Ba": "11 F at 2.59 to 3.43 Å [4 more F at 4.03 to 4.11 Å]", "Ca": "7 F at 2.21 to 2.46 Å", "Mo": "6 F at 2.05 to 2.09 Å [MoF₆ octahedron, angles 80 to 102°]", "F1 and F7": "1 Mo at 2.07 to 2.09 Å, 1 Ca at 2.28 to 2.43 Å and 2 Ba at 2.92 to 3.34 Å", "F2": "1 Ca at 2.21 Å and 2 Ba at 2.59 and 2.61 Å", "F3": "1 Mo at 2.07 Å and 2 Ca at 2.25 and 2.46 Å", "F4 and F5": "1 Mo at 2.05 to 2.06 Å, 1 Ca at 2.26 to 2.37 Å and 1 Ba at 2.80 to 2.93 Å", "F6": "1 Mo at 2.05 Å and 2 Ba at 2.69 and 2.72 Å"}, "shortest_distances_of_other_pairs_Å": {"Ca–Mo": 3.39, "Ba–Mo": 3.85, "Ca–Ca": 3.9}, "lowest_mixture_of_other_formulas": [{"formula": "BaMoF5", "space_group": "P2_12_12_1", "share_of_atoms": 0.7, "formation_energy_eV_per_atom": -3.42, "structure_is_by_analogy": true}, {"formula": "CaF2", "space_group": "Fm-3m", "share_of_atoms": 0.3, "formation_energy_eV_per_atom": -4.259, "structure_is_from": "the Materials Project"}], "energy_above_that_mixture_meV_per_atom": 24}, "notes_on_the_results": {"notes": ["DFT reaches this structure both by itself and after a learned potential has taken the relaxation's first steps. No distortion of lower symmetry was looked for, except any that an order of spins or orbitals brings, so the crystal may be unstable against one.", "The lowest orders that were compared lie within 1 meV per magnetic atom of each other, so in this method the crystal would order only below about 10 K, if at all, unless other pairs of spins couple more strongly.", "The crystal's relaxation moved far from the starting structure.", "Through its 11 F, Ba shares a face with 1 Mo, edges with 4 Ba, 3 Ca and 2 Mo, and corners with 2 Ba, 3 Ca and 2 Mo. Through its 7 F, Ca shares edges with 3 Ba, 1 Ca and 2 Mo, and corners with 3 Ba and 2 Mo. Through its 6 F, Mo shares a face with 1 Ba, edges with 2 Ba and 2 Ca, and corners with 2 Ba and 2 Ca.", "The magnetic order is undecided, since the lowest states are too close to rank with confidence.", "Occupations of the d shells' natural orbitals, out of 1 for each spin, with U = 2.7 eV on Mo: Mo, majority 0.99 × 2, 0.98, 0.23 × 2 and minority 0.21, 0.20, 0.10, 0.09 × 2.", "The band gap is direct, at Γ. Both edges of the gap belong to the majority spin. The valence bands are as high at the zone-boundary point k = (0.5, 0.5, 0), to within 0.01 eV. Here k is in the reciprocal axes of the conventional cell."]}, "run_times": {"relaxation_and_ground_state": ["The learned potential PET-MAD, first guess at the structure, which DFT may not use (40 atoms): 19 s on 4 vCPUs (Intel Xeon).", "r²SCAN+U single point, 6 runs (spin-polarised): from 3 s (40 atoms, 16 k-points) to 7 s (40 atoms, 72 k-points) on one H100 GPU, summing to 27 s.", "r²SCAN+U single point, 8 runs (light settings): from 16 s (40 atoms, 12 k-points) to 84 s (80 atoms, 8 k-points, spin-polarised) on 4 vCPUs, summing to 6.8 min.", "r²SCAN+U single point, 8 runs (spin-polarised): from 16 s to 56 s (both of those: 80 atoms, 8 k-points, light settings) on 16 vCPUs, summing to 4.7 min.", "r²SCAN+U relaxation, 2 runs (40 atoms, spin-polarised): 72 s (16 k-points, 6 steps) and 1.7 min (12 k-points, 7 steps) on 4 vCPUs (Intel Xeon 6975P-C).", "r²SCAN+U relaxation (40 atoms, 12 k-points, spin-polarised, 2 steps): 36 s on 16 vCPUs (AMD EPYC).", "r²SCAN+U single point with band energies, 2 runs (40 atoms, 72 k-points, spin-polarised): 59 s (bands at 55 k-points) and 95 s (bands at 70 k-points) on 16 vCPUs (AMD EPYC).", "r²SCAN+U single point with band energies (40 atoms, 72 k-points, bands at 10 k-points, spin-polarised): 5 s on one H100 GPU.", "Together these used 2.8 vCPU-hours and 32 s of an H100."]}}